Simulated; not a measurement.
{"formula": "Sc3Zn2Al2", "space_group": "C2/m", "property": "plasma frequency and Fermi velocity", "method": {"name": "r²SCAN", "program": "The DFT code and BoltzTraP2 26.3.1", "known_error": "In our tests on 28 metals, its plasma frequencies missed the measured ones by 13% in the median and were mostly too high, most of all in the magnets Fe and FeSn, at 1.7 and 2.6 times the measured."}, "notes": ["BoltzTraP2 interpolated the bands from 473 irreducible k-points. The sums over the Fermi surface are at 300 K, without spin–orbit coupling. The plasma frequency is Drude's, unscreened. All electrons are taken to have one mean free path λ, which isn't calculated. Correlations that make electrons heavier are left out."], "values": {"plasma_frequency_eV": 2.81, "rms_fermi_velocity_1e5_m_per_s": 3.79, "resistivity_times_mean_free_path_1e-16_ohm_m2": 24.7, "lowest_plasma_frequency_eV": 2.57, "highest_plasma_frequency_eV": 3.01, "resistivity_times_mean_free_path_along_best_axis_1e-16_ohm_m2": 21.8, "resistivity_times_mean_free_path_along_worst_axis_1e-16_ohm_m2": 31.1}, "structure": {"cell": {"a": 9.608, "b": 4.508, "c": 5.92, "beta": 94.91}, "sites": [["Sc", "2a", 0, 0, 0], ["Sc", "4i", 0.3787, 0, 0.2945], ["Zn", "4i", 0.1157, 0, 0.4378], ["Al", "4i", 0.3147, 0, 0.7972]], "relaxed_in": "r²SCAN", "starting_structure": "a calculated one from the Alexandria database"}, "ground_state": {"method": "r²SCAN", "program": "dft", "energy_above_hull_meV_per_atom": 68, "magnetic_order": "none"}, "notes_on_the_results": {"notes": ["The plasma frequency is 3.01 eV normal to the bc plane, 2.82 along c and 2.57 along b, with a root mean square of 2.81. On their own k-mesh, these sums have 0.38 states per eV and atom at the Fermi level.", "The resistivity times λ is 21.8 × 10⁻¹⁶ Ω m² at 2° from [101], 23.0 at 26° from c and 31.1 along b, with a harmonic mean of 24.7."]}, "run_times": {"this_property": ["r²SCAN single point with band energies, 3 runs (7 atoms, 384 k-points): from 8 s (bands at 168 k-points) to 11 s (bands at 473 k-points) on 16 vCPUs (AMD EPYC), summing to 28 s.", "BoltzTraP2, band interpolation and Boltzmann transport, 2 runs (7 atoms, 4 bands): 4 s (168 irreducible k-points) and 4 s (473 irreducible k-points) on 4 vCPUs (AMD EPYC).", "Together these used 8.0 vCPU-minutes."]}}